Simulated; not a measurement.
{"formula": "Pt2NiAl", "space_group": "P4/mmm", "property": "plasma frequency and Fermi velocity", "method": {"name": "r²SCAN", "program": "The DFT code and BoltzTraP2 26.3.1", "known_error": "In our tests on 28 metals, its plasma frequencies missed the measured ones by 13% in the median and were mostly too high, most of all in the magnets Fe and FeSn, at 1.7 and 2.6 times the measured."}, "notes": ["BoltzTraP2 interpolated the bands from 336 irreducible k-points. The sums over the Fermi surface are at 300 K, without spin–orbit coupling. The plasma frequency is Drude's, unscreened. All electrons are taken to have one mean free path λ, which isn't calculated. Correlations that make electrons heavier are left out.", "These are the figures of the magnetic order that is given, and can change much with that order.", "The remaining notes are on the crystal's structure and ground state.", "r²SCAN can give a metal moments that are too large, or that the real one lacks, and can choose the wrong order."], "structure": {"cell": {"a": 3.89, "c": 3.577}, "sites": [["Pt", "2e", 0, 0.5, 0.5], ["Ni", "1a", 0, 0, 0], ["Al", "1c", 0.5, 0.5, 0]], "relaxed_in": "r²SCAN", "starting_structure": "a calculated one from the Alexandria database"}, "values": {"plasma_frequency_eV": 4.37, "rms_fermi_velocity_1e5_m_per_s": 4.89, "resistivity_times_mean_free_path_1e-16_ohm_m2": 13.6, "lowest_plasma_frequency_eV": 4.15, "highest_plasma_frequency_eV": 4.78, "resistivity_times_mean_free_path_along_best_axis_1e-16_ohm_m2": 12.4, "resistivity_times_mean_free_path_along_worst_axis_1e-16_ohm_m2": 14.4, "spin_polarisation_of_current_percent": 1}, "ground_state": {"method": "r²SCAN", "program": "dft", "energy_above_hull_meV_per_atom": 0, "magnetic_order": "ferromagnetic"}, "notes_on_the_results": {"notes": ["The plasma frequency is 4.15 eV in the ab plane and 4.78 along c, with a root mean square of 4.37.", "The resistivity times λ is 14.4 × 10⁻¹⁶ Ω m² in the ab plane and 12.4 along c, with a harmonic mean of 13.6.", "The mean plasma frequency is 3.10 eV for the majority spin and 3.08 eV for the minority spin, which add in squares. In these sums the two spins have 0.10 and 0.32 states per eV and atom, with root-mean-square velocities of 7.14 and 3.95 × 10⁵ m/s. With one relaxation time, the current's spin polarisation is 1%, in favour of the majority spin."]}, "run_times": {"this_property": ["r²SCAN single point with band energies, 3 runs (4 atoms, 3,888 k-points, spin-polarised): from 15 s (bands at 135 k-points) to 33 s (bands at 320 k-points) on 16 vCPUs, summing to 65 s.", "BoltzTraP2, band interpolation and Boltzmann transport, 2 runs (4 atoms, 13 bands): 12 s (135 irreducible k-points) and 15 s (336 irreducible k-points) on 4 vCPUs (AMD EPYC).", "Together these used 19 vCPU-minutes."]}}